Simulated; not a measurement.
{"formula": "La5Sb3", "space_group": "P6_3/mcm", "property": "Bader charges", "method": {"name": "r²SCAN+rVV10, with Bader's analysis of the density", "program": "our DFT code", "known_error": "In our tests on over 100 crystals, our DFT code's and VASP's mean charges of an element differed by 0.01 e in the median, and by about 0.3 e at most, in perchlorates, where our DFT code's match a calculation with all the electrons."}, "notes": ["Sites are numbered by element in the order of the structure's list, and are given only where an element's atoms differ by 0.05 e or more.", "A Bader charge is not an oxidation state: in a salt it's usually smaller, and in an alloy it also counts how the atoms share the space.", "Our own script averages the atoms' charges, and gives any maximum of the density on a bond between two like atoms of a non-metal or metalloid to those atoms.", "Electrons between the atoms, as in an electride, count as an atom's unless the density has a maximum there.", "The values leave out spin–orbit coupling."], "caution": "The crystal's structure or ground state is in some doubt; see the notes after the results.", "structure": {"cell": {"a": 9.542, "c": 6.631}, "sites": [["La", "4d", "1/3", "2/3", 0], ["La", "6g", 0.2549, 0, 0.25], ["Sb", "6g", 0.6167, 0, 0.25]], "relaxed_in": "r²SCAN+rVV10", "starting_structure": "a calculated one from the Materials Project"}, "values": {"mean_charges_e": {"La": 1.1, "Sb": -1.76}, "charges_of_unlike_sites_e": {"La1": 1.03, "La2": 1.15}, "mean_basin_volumes_Å3": {"La": 27.7, "Sb": 39.8}, "electrons_outside_the_atoms_per_formula_unit": 0.21}, "ground_state": {"method": "r²SCAN+rVV10", "program": "our DFT code", "energy_above_hull_meV_per_atom": 12, "magnetic_order": "ferromagnetic", "kind_of_order_is_decided_in_this_method": false}, "notes_on_the_results": {"notes": ["The density has maxima away from the nuclei, whose 0.21 electrons per formula unit belong to no atom.", "The remaining notes are on the crystal's structure and ground state.", "Learned potentials relaxed some other structures of this formula and put them higher, and DFT didn't calculate them, so one may still be lower.", "The magnetic order is undecided, since the lowest states are too close to rank with confidence. DFT often gives a metal weak moments that the real one lacks, so this one's may not be real."]}, "run_times": {"this_property": ["Our DFT code, r²SCAN+rVV10 single point with Bader charges, 2 runs (16 atoms, 288 k-points, spin-polarised): 85 s to 3.0 min each on 16 vCPUs (AMD EPYC)."]}}